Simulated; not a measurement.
{"formula": "MnSiO3", "space_group": "C2/c", "property": "the elastic constants, and the bulk, shear and Young's moduli", "method": {"name": "small strains, starting from the crystal as relaxed in PBEsol", "program": "our DFT code", "run_in": "PBEsol", "as_run": ["Our DFT code strained the relaxed crystal, in PBEsol."], "by_quantity": ["bulk modulus: PBEsol, Hill's mean"], "in_general": "The cell is strained slightly along each independent direction, its atoms are relaxed, and the elastic constants are read from the stresses, in the ground state's own method and magnetic order. The moduli are Hill's means for a dense polycrystal at 0 K. They say how a perfect crystal gives at first, and nothing of when it yields or breaks. Our DFT code, VASP or ABINIT gives the forces and stresses, and our own scripts fit the constants to them. Outside our DFT code they also relax the atoms, and they correct VASP's stress for its cutoff."}, "notes": ["Our DFT code strained the relaxed crystal, in PBEsol."], "caution": "Some of these results are doubtful; see the notes after them.", "values": {"bulk_modulus_in_GPa": 80, "shear_modulus_in_GPa": 39, "Young's_modulus_in_GPa": 100}, "structure": {"cell": {"a": 9.894, "b": 9.389, "c": 5.308, "beta": 110.26}, "sites": [["Mn", "4e", 0, 0.1136, 0.25], ["Mn", "4e", 0, 0.7642, 0.25], ["Si", "8f", 0.1979, 0.4173, 0.2325], ["O", "8f", 0.1242, 0.2637, 0.1306], ["O", "8f", 0.1255, 0.0827, 0.6534], ["O", "8f", 0.1436, 0.4732, 0.4746]], "relaxed_in": "PBEsol", "starting_structure": "a measured one from the Crystallography Open Database"}, "notes_on_the_results": {"notes": ["Elastic constants in GPa (atoms relaxed under strains of about 1%, x along a and y in the plane of a and b): C₁₁ = 111, C₁₂ = 47.0, C₁₃ = 60.7, C₂₂ = 106, C₂₃ = 83.9, C₃₃ = 232, C₄₄ = 48.9, C₅₅ = 36.9, C₆₆ = 34.8, C₁₅ = 20.0, C₂₅ = 19.2, C₃₅ = 20.3, C₄₆ = 5.0.", "A polycrystal, by Hill's mean: bulk modulus 79.8 GPa, shear modulus 38.8 GPa, Young's modulus 100 GPa, Poisson's ratio 0.29. The crystal is so anisotropic that the mean is only a rough guide, since Reuss's and Voigt's bounds put the bulk modulus between 67.2 and 92.5 GPa."]}, "run_times": {"this_calculation": ["Our DFT code, PBEsol relaxation in a fixed cell for the elastic constants, 9 runs (40 atoms, 45 k-points, spin-polarised): from 25 s (1 step) to 2.0 min (5 steps) on 16 vCPUs (AMD EPYC), summing to 12 min."]}}